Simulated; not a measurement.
{"material": "PdCu4", "space_group": "P4_2/m (84)", "method": "Plane-wave PAW DFT in our DFT code, on a perfect, fully ordered crystal, which may really be disordered, or stable only at another pressure or temperature. The main method, r²SCAN, relaxed it at 0 K within its space group, and searched its primitive cell for a lower electronic or magnetic state. Its Fermi surface is in r²SCAN, PBEsol, LAK (the meta-GGA of Lebeda, Aschebrock and Kümmel), HSE06 and r²SCAN with spin–orbit coupling, all from that structure and any moments, with no further search. Spin–orbit coupling is left out unless it's named. The interpolated bands were cut into sheets at a row of energies, for a thermal mean at 295 K, and Chambers's formula was summed over the electrons' semiclassical orbits on them, without magnetic breakdown. Except in any section on phonons, the scattering isn't calculated. Every state is assumed to have either the same mean free path λ or the same relaxation time, whose size then cancels from the weak-field Hall coefficient. In r²SCAN, PBEsol, LAK, HSE06 and r²SCAN with spin–orbit coupling the sheets are the program's coarser ones, since the run with the usual ones failed. The Hall tensors for assumed scattering in r²SCAN, PBEsol, LAK, HSE06 and r²SCAN with spin–orbit coupling, at 295 K, and any bands' parts of them, come instead from further runs, in which our own code summed the weak-field limit of Chambers's formula over the sheets' triangles, with no orbits. Those sheets were cut at the usual accuracy, though in r²SCAN, PBEsol, LAK, HSE06 and r²SCAN with spin–orbit coupling without the program's optional refinement.", "definitions": "The Hall tensor R is that of E = (R B) × J, and is negative for electrons. Its mean is a third of its trace. The Hall density is 1/|eR|, from that mean, and counts the carriers only for a single round pocket. ρλ is the resistivity times an equal path, and its mean is that of the mean conductivity. The Hall mobility is the size of the mean R over the mean resistivity, so in an anisotropic metal it mixes directions. It's left out where the anisotropy is extreme, or puts it above the mobility for every choice of axes. The ballistic conductance is per area of the named plane. x lies along a, y in the plane of a and b, and z at right angles to both.", "tests": "Our tests, as shares of a Hall tensor's largest component (or of 0.5e-10 m³/C, if that is more), for assumed scattering: in the main method, finer meshes and sheets moved about 4,000 metals' tensors at 0 K by a median 0.3%, about one in 100 by over 10%, and the worst by 56%. Our own sum over the triangles stands in for the orbits where the usual sheets failed, where ρλ differs over tenfold between directions, or where the tensors at 0 and 295 K lie very far apart. In PBEsol, VASP with BoltzTraP2 repeated 131 cells of up to 8 atoms within a median 2.5% for equal paths and 5% for equal times, though a tenth were over about 20% off, and the worst 73%. The finer settings moved the mean transverse magnetoresistance at 100 T nm by a median 0.3% of itself and up to 20%, where it's over 0.001%. HSE06's k-mesh is twice as coarse as the others', and neither it nor the phonons' meshes were tested.", "lab_check": "Our Hall coefficients missed their lab check, which was fixed beforehand for equal paths. In 15 nonmagnetic compounds at room temperature, two of them silicides and none an aluminide, the main method's differed from the measured ones by a median 59%, with one sign wrong, and 5 of 14 elements' signs were wrong too. For equal times the compounds' differed by 57%, with no sign wrong. With the phonons' own scattering they differed by 39%, with no sign wrong, in the 14 that gave a value. Most of the measurements are of films or were read off figures, and three doubtful ones were left out. Other studies of three of our worst misses, which we looked for only afterwards, differ from those used by up to tenfold and lie nearer to ours, so these figures may overstate our errors up to twofold.", "series": ["The Cu–Pd system: Hall coefficients"], "doubts": ["Some of these results are doubtful; see the notes after them."], "with_the_phonons'_scattering": "Its phonons weren't calculated, so its stability is unchecked too.", "Hall_coefficient_at_295_K_for_assumed_scattering_1e-10_m3_C": {"r²SCAN": {"equal_mean_free_paths": {"field along a": -1.28, "field along c": 1.89, "mean": -0.224}, "equal_relaxation_times": {"field along a": -1.2, "field along c": 0.372, "mean": -0.673}}, "PBEsol": {"equal_mean_free_paths": {"field along a": -1.34, "field along c": 2.0, "mean": -0.226}, "equal_relaxation_times": {"field along a": -1.28, "field along c": 0.413, "mean": -0.717}}, "LAK": {"equal_mean_free_paths": {"field along a": -1.19, "field along c": 1.71, "mean": -0.223}, "equal_relaxation_times": {"field along a": -1.09, "field along c": 0.263, "mean": -0.64}}, "HSE06": {"equal_mean_free_paths": {"field along a": -1.36, "field along c": 1.31, "mean": -0.472}, "equal_relaxation_times": {"field along a": -1.02, "field along c": 0.287, "mean": -0.587}}, "r²SCAN with spin–orbit coupling": {"equal_mean_free_paths": {"field along a": -1.27, "field along c": 1.95, "mean": -0.195}, "equal_relaxation_times": {"field along a": -1.13, "field along c": 0.457, "mean": -0.601}}}, "its_mean_for_equal_paths": {"sign": "All 5 methods with a value have it negative, though they share that assumption.", "range_across_methods_1e-10_m3_C": 0.277, "as_percent_of_their_mean_size": 100.0}, "from_that_mean": {"r²SCAN": {"sign": "as of electrons", "Hall_density_1e22_per_cm3": 27.9, "Hall_density_per_atom": 3.41, "Hall_mobility_for_each_nm_of_path_cm2_V_s": 0.227}, "PBEsol": {"sign": "as of electrons", "Hall_density_1e22_per_cm3": 27.7, "Hall_density_per_atom": 3.38, "Hall_mobility_for_each_nm_of_path_cm2_V_s": 0.227}, "LAK": {"sign": "as of electrons", "Hall_density_1e22_per_cm3": 28.0, "Hall_density_per_atom": 3.41, "Hall_mobility_for_each_nm_of_path_cm2_V_s": 0.23}, "HSE06": {"sign": "as of electrons", "Hall_density_1e22_per_cm3": 13.2, "Hall_density_per_atom": 1.61, "Hall_mobility_for_each_nm_of_path_cm2_V_s": 0.461}, "r²SCAN with spin–orbit coupling": {"sign": "as of electrons", "Hall_density_1e22_per_cm3": 32.0, "Hall_density_per_atom": 3.91, "Hall_mobility_for_each_nm_of_path_cm2_V_s": 0.196}}, "by_band_in_r²SCAN_for_equal_paths": {"about": "The bands near the Fermi level, upwards in energy, but for those with next to no part. Two that a screw axis sticks together on a face of the zone count as one.", "bands": [{"percent_of_the_conductivity": 0.2, "part_of_the_mean_Hall_coefficient_1e-10_m3_C": 0.118}, {"percent_of_the_conductivity": 17.0, "part_of_the_mean_Hall_coefficient_1e-10_m3_C": 2.35}, {"percent_of_the_conductivity": 34.9, "part_of_the_mean_Hall_coefficient_1e-10_m3_C": 0.313}, {"percent_of_the_conductivity": 27.1, "part_of_the_mean_Hall_coefficient_1e-10_m3_C": -1.03}, {"percent_of_the_conductivity": 14.3, "part_of_the_mean_Hall_coefficient_1e-10_m3_C": -1.11}, {"percent_of_the_conductivity": 6.1, "part_of_the_mean_Hall_coefficient_1e-10_m3_C": -0.734}, {"percent_of_the_conductivity": 0.4, "part_of_the_mean_Hall_coefficient_1e-10_m3_C": -0.125}]}, "magnetoresistance": {"about": "The rise of the resistivity in a field, in % and to no finer than 0.001, for equal paths. It depends only on the field times the path. A mean is over fields and currents along x, y and z. These values have no lab check.", "transverse_mean": {"r²SCAN": {"100 T nm": 7.3, "1000 T nm": 110.0}, "PBEsol": {"100 T nm": 7.1, "1000 T nm": 110.0}, "LAK": {"100 T nm": 7.6, "1000 T nm": 120.0}, "HSE06": {"100 T nm": 7.5, "1000 T nm": 120.0}, "r²SCAN with spin–orbit coupling": {"100 T nm": 7.1, "1000 T nm": 110.0}}, "longitudinal_mean": {"r²SCAN": {"100 T nm": 4.1, "1000 T nm": 49.0}, "PBEsol": {"100 T nm": 4.0, "1000 T nm": 47.0}, "LAK": {"100 T nm": 4.2, "1000 T nm": 50.0}, "HSE06": {"100 T nm": 4.2, "1000 T nm": 52.0}, "r²SCAN with spin–orbit coupling": {"100 T nm": 3.9, "1000 T nm": 48.0}}, "in_r²SCAN_at_100_T_nm": {"field along x": {"current along x": 4.1, "current along y": 8.0, "current along z": 8.1}, "field along y": {"current along x": 8.0, "current along y": 4.1, "current along z": 8.1}, "field along z": {"current along x": 5.9, "current along y": 5.9, "current along z": 4.1}}}, "Fermi_surface": {"r²SCAN": {"rho_lambda_1e-16_ohm_m2": {"along a": 10.6, "along c": 8.69, "mean": 9.86}, "mean_speed_1e5_m_s": 8.21, "ballistic_conductance_1e15_S_m2": {"(001)": 0.832, "(100)": 0.736, "(110)": 0.741, "(101)": 0.762, "(111)": 0.741}}, "PBEsol": {"rho_lambda_1e-16_ohm_m2": {"along a": 10.6, "along c": 8.77, "mean": 9.94}, "mean_speed_1e5_m_s": 7.61, "ballistic_conductance_1e15_S_m2": {"(001)": 0.824, "(100)": 0.731, "(110)": 0.736, "(101)": 0.755, "(111)": 0.735}}, "LAK": {"rho_lambda_1e-16_ohm_m2": {"along a": 10.4, "along c": 8.57, "mean": 9.71}, "mean_speed_1e5_m_s": 8.51, "ballistic_conductance_1e15_S_m2": {"(001)": 0.844, "(100)": 0.748, "(110)": 0.752, "(101)": 0.774, "(111)": 0.753}}, "HSE06": {"rho_lambda_1e-16_ohm_m2": {"along a": 11.1, "along c": 8.81, "mean": 10.2}, "mean_speed_1e5_m_s": 10.5, "ballistic_conductance_1e15_S_m2": {"(001)": 0.816, "(100)": 0.699, "(110)": 0.705, "(101)": 0.739, "(111)": 0.712}}, "r²SCAN with spin–orbit coupling": {"rho_lambda_1e-16_ohm_m2": {"along a": 10.7, "along c": 8.76, "mean": 9.95}, "mean_speed_1e5_m_s": 8.09, "ballistic_conductance_1e15_S_m2": {"(001)": 0.825, "(100)": 0.729, "(110)": 0.733, "(101)": 0.755, "(111)": 0.734}}}, "at_0_K": {"Hall_coefficient_1e-10_m3_C": {"r²SCAN": {"equal_mean_free_paths": {"field along a": -1.37, "field along c": 1.94, "mean": -0.271}, "equal_relaxation_times": {"field along a": -1.23, "field along c": 0.422, "mean": -0.677}}}, "largest_change_of_a_component_with_finer_meshes_and_sheets_in_r²SCAN": {"equal_mean_free_paths": {"1e-10_m3_C": 0.003, "percent_of_the_largest_component": 0.2}, "equal_relaxation_times": {"1e-10_m3_C": 0.002, "percent_of_the_largest_component": 0.2}}}, "copper_calculated_likewise": {"Hall_coefficient_at_295_K_1e-10_m3_C": {"with_the_phonons'_scattering": {"r²SCAN": -0.399, "PBEsol": -0.389, "RPBE": -0.477}, "equal_mean_free_paths": {"r²SCAN": -0.357, "PBEsol": -0.358, "LAK": -0.35, "HSE06": -0.375}, "equal_relaxation_times": {"r²SCAN": -0.452, "PBEsol": -0.453, "LAK": -0.444, "HSE06": -0.472}}, "transverse_magnetoresistance_at_100_T_nm_percent": {"r²SCAN": 0.027, "PBEsol": 0.027, "LAK": 0.027, "HSE06": 0.028}}, "structure_in_r²SCAN": {"conventional_cell": {"lengths_A": [5.8224, 5.8224, 7.2053], "angles_deg": [90.0, 90.0, 90.0]}, "primitive_vectors_A": [[5.8224, 0.0, 0.0], [0.0, 5.8224, 0.0], [0.0, 0.0, 7.2053]], "fractional_sites": [["Pd", 0.2085, 0.3976, 0.0], ["Pd", 0.7915, 0.6024, 0.0], ["Pd", 0.6024, 0.2085, 0.5], ["Pd", 0.3976, 0.7915, 0.5], ["Cu", 0.0, 0.0, 0.0], ["Cu", 0.0, 0.0, 0.5], ["Cu", 0.5, 0.5, 0.25], ["Cu", 0.5, 0.5, 0.75], ["Cu", 0.3952, 0.8091, 0.0], ["Cu", 0.6048, 0.1909, 0.0], ["Cu", 0.1909, 0.3952, 0.5], ["Cu", 0.8091, 0.6048, 0.5], ["Cu", 0.0966, 0.703, 0.2507], ["Cu", 0.9034, 0.297, 0.2507], ["Cu", 0.297, 0.0966, 0.7507], ["Cu", 0.703, 0.9034, 0.7507], ["Cu", 0.9034, 0.297, 0.7493], ["Cu", 0.0966, 0.703, 0.7493], ["Cu", 0.703, 0.9034, 0.2493], ["Cu", 0.297, 0.0966, 0.2493]]}, "notes_on_the_results": {"doubts": ["In HSE06 the program warned of a possible lower state, with a gap or unpaired spins, though true metals can get that warning too. None was searched for.", "In r²SCAN its bands' parts of the mean Hall coefficient for equal paths nearly cancel, so unequal scattering could change even its sign."]}, "run_times": ["r²SCAN relaxation of the crystal, with a search for lower electronic states, in our DFT code (20 atoms): 429 s on 32 vCPUs (Intel Xeon).", "r²SCAN Fermi sheets at 295 K, with their orbits in a magnetic field, in our DFT code, in which at least one calculation stopped for want of memory, 2 runs: 401 to 441 s each on 16 vCPUs (AMD EPYC, Intel Xeon).", "r²SCAN Fermi sheets at 295 K, with their orbits in a magnetic field, in our DFT code (20 atoms): 242 s on 32 vCPUs (AMD EPYC).", "r²SCAN Fermi sheets at 0 K, with their orbits in a magnetic field, in our DFT code, 2 runs (20 atoms): 142 to 488 s each on 16 vCPUs (AMD EPYC, Intel Xeon).", "PBEsol Fermi sheets at 295 K, with their orbits in a magnetic field, in our DFT code, in which at least one calculation stopped for want of memory, 2 runs: 133 to 386 s each on 16 vCPUs (AMD EPYC 9R45, Intel Xeon).", "PBEsol Fermi sheets at 295 K, with their orbits in a magnetic field, in our DFT code (20 atoms): 286 s on 32 vCPUs (Intel Xeon).", "LAK Fermi sheets at 295 K, with their orbits in a magnetic field, in our DFT code, in which at least one calculation stopped for want of memory, 2 runs: 215 to 226 s each on 16 vCPUs (AMD EPYC).", "LAK Fermi sheets at 295 K, with their orbits in a magnetic field, in our DFT code (20 atoms): 198 s on 32 vCPUs (AMD EPYC).", "HSE06 Fermi sheets at 295 K, with their orbits in a magnetic field, in our DFT code, in which at least one calculation stopped for want of memory: 810 s on 16 vCPUs (AMD EPYC 9755).", "HSE06 Fermi sheets at 295 K, with their orbits in a magnetic field, in our DFT code (20 atoms): 581 s on 16 vCPUs (AMD EPYC 9755).", "r²SCAN with spin–orbit coupling Fermi sheets at 295 K, with their orbits in a magnetic field, in our DFT code, in which at least one calculation stopped for want of memory, 2 runs: 814 to 1,685 s each on 16 vCPUs (Intel Xeon).", "r²SCAN with spin–orbit coupling Fermi sheets at 295 K, with their orbits in a magnetic field, in our DFT code (20 atoms): 653 s on 32 vCPUs (AMD EPYC 9755).", "r²SCAN Fermi sheets at 295 K, for the sum over their triangles, in our DFT code, in which at least one calculation stopped for want of memory: 321 s on 16 vCPUs (Intel Xeon).", "r²SCAN Fermi sheets at 295 K, for the sum over their triangles, in our DFT code (20 atoms): 127 s on 32 vCPUs (AMD EPYC).", "PBEsol Fermi sheets at 295 K, for the sum over their triangles, in our DFT code, in which at least one calculation stopped for want of memory: 263 s on 16 vCPUs (Intel Xeon).", "PBEsol Fermi sheets at 295 K, for the sum over their triangles, in our DFT code (20 atoms): 86 s on 32 vCPUs (AMD EPYC).", "LAK Fermi sheets at 295 K, for the sum over their triangles, in our DFT code, in which at least one calculation stopped for want of memory: 252 s on 16 vCPUs (Intel Xeon).", "LAK Fermi sheets at 295 K, for the sum over their triangles, in our DFT code (20 atoms): 117 s on 32 vCPUs (AMD EPYC).", "HSE06 Fermi sheets at 295 K, for the sum over their triangles, in our DFT code, in which at least one calculation stopped for want of memory: 210 s on 16 vCPUs (AMD EPYC).", "HSE06 Fermi sheets at 295 K, for the sum over their triangles, in our DFT code (20 atoms): 124 s on 32 vCPUs (AMD EPYC).", "r²SCAN with spin–orbit coupling Fermi sheets at 295 K, for the sum over their triangles, in our DFT code, in which at least one calculation stopped for want of memory: 683 s on 16 vCPUs (AMD EPYC).", "r²SCAN with spin–orbit coupling Fermi sheets at 295 K, for the sum over their triangles, in our DFT code, in which at least one calculation stopped for want of memory: 619 s on 32 vCPUs (AMD EPYC).", "r²SCAN with spin–orbit coupling Fermi sheets at 295 K, for the sum over their triangles, in our DFT code (20 atoms): 274 s on 32 vCPUs (AMD EPYC)."]}